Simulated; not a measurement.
{"formula": "Pb2Se5", "space_group": "P1", "property": "surface energy and band edges", "of": {"face": "(0 1 0)", "terminations": ["Se, with PbSe at 0.38 Å beneath it as cut", "2 Se, with Pb at 0.44 Å beneath it as cut"]}, "method": {"name": "r²SCAN+rVV10 on a slab", "program": "dft"}, "notes": ["The cut breaks 11.9 Pb–Se (2.96 to 3.34 Å) bonds per nm², for the two new faces together.", "The slab's two sides differ, so its energy and stress are their means, and any pair of numbers is in the order of the terminations.", "The slab is bare and stoichiometric. A learned potential (PET-OMat) chose its cut.", "The values leave out spin–orbit coupling.", "The remaining notes are on the crystal's structure and ground state.", "The ground state's two gaps alone don't show whether spin–orbit coupling has inverted the bands.", "Without spin–orbit coupling, the gap in r²SCAN+rVV10 of a compound of Pb, Bi or Po can be far wider than the real one, as it is in PbTe and Bi₂Te₃."], "caution": "Some of these results are doubtful; see the notes after them.", "structure": {"cell": {"a": 5.412, "b": 6.06, "c": 6.213, "alpha": 95.35, "beta": 94.67, "gamma": 106.42}, "sites": [["Pb", "1a", 0, 0, 0], ["Pb", "1a", 0.2205, 0.483, 0.4666], ["Se", "1a", -0.0156, -0.0627, 0.4948], ["Se", "1a", 0.1411, 0.5626, 0.99], ["Se", "1a", 0.5566, 0.5569, 0.8929], ["Se", "1a", 0.5732, 0.246, 0.2475], ["Se", "1a", 0.5778, 1.0054, 0.5402]], "relaxed_in": "r²SCAN+rVV10", "starting_structure": "a calculated one from the Alexandria database", "slab": {"atoms": 28, "thickness_A": 23.1, "surface_cell": {"a": 5.41, "b": 6.21, "gamma": 85.3}}}, "values": {"mean_surface_energy_J_per_m2": null, "ionisation_energy_eV": null, "electron_affinity_eV": null}, "ground_state": {"method": "r²SCAN+rVV10", "program": "dft", "energy_above_hull_meV_per_atom": 88, "magnetic_order": "none"}, "notes_on_the_results": {"notes": ["As cut, the slab seems to have an electric field inside, from a polar cut or from charge that passes between its sides, and it wasn't relaxed. Another termination of this face needn't have one. Such a field tilts a slab's levels, and makes its energy depend on its thickness. So its figures are unreliable, and none is given as a value.", "The remaining notes are on the crystal's structure and ground state.", "The crystal's relaxation moved far from the starting structure."], "on_the_method": {"known_error": "None applies, since it gives no value."}}, "run_times": {"this_property": ["The learned potential PET-OMat, first guess at the structure, which DFT may not use (7 atoms): 11 s on 4 vCPUs (AMD EPYC).", "The learned potential PET-OMat, screening and relaxations of candidate slabs, 5 runs (at most 128 atoms): from 52 s (1 face) to 2.4 min (12 faces) on 16 vCPUs, summing to 6.3 min.", "r²SCAN+rVV10 single point, 30 runs: from 5 s (7 atoms, 180 k-points) to 5.5 min (84 atoms, 10 k-points, cell with vacuum) on 16 vCPUs, summing to 36 min.", "r²SCAN+rVV10 single point, 5 runs: from 11 s (7 atoms, 180 k-points) to 25 s (7 atoms, 990 k-points) on 16 vCPUs, summing to 86 s.", "r²SCAN+rVV10 single point (7 atoms, 1,080 k-points): 85 s on 4 vCPUs (AMD EPYC 9R45).", "r²SCAN+rVV10 relaxation in a fixed cell (28 atoms, 12 k-points, cell with vacuum, 9 steps): 81 s on 16 vCPUs (Intel Xeon).", "r²SCAN+rVV10 relaxation in a fixed cell, 5 runs (cell with vacuum): from 61 s (21 atoms, 16 k-points, 9 steps) to 5.4 min (84 atoms, 8 k-points, 12 steps) on 16 vCPUs, summing to 13 min.", "HSE06 single point with band energies (7 atoms, 80 k-points, bands at 8 k-points): 53 s on 16 vCPUs (Intel Xeon).", "HSE06 single point with band energies, 2 runs (7 atoms, 80 k-points): 31 s (bands at 14 k-points) and 38 s (bands at 15 k-points) on 16 vCPUs (AMD EPYC).", "r²SCAN+rVV10 single point with band energies, 2 runs (7 atoms, bands at 1 k-point): 18 s (80 k-points) and 23 s (112 k-points) on 4 vCPUs (Intel Xeon).", "r²SCAN+rVV10 single point with band energies (84 atoms, 10 k-points, bands at 11 k-points, cell with vacuum): 7.1 min on 16 vCPUs (Intel Xeon).", "HSE06 single point (21 atoms, 16 k-points, cell with vacuum): 3.2 min on 16 vCPUs (Intel Xeon).", "Together these used 19 vCPU-hours.", "These runs were for 10 cuts of its faces together."]}}